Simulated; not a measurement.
{"formula": "RbNaLa2Br8", "space_group": "P2/m", "property": "refractive index and optical absorption", "method": {"name": "r²SCAN+rVV10 by independent particles, moved to HSE06's gap, without excitons, local fields, phonons or spin–orbit coupling", "program": "dft", "known_error": "In our tests on 54 crystals with direct gaps over 1.2 eV, it missed the refractive index measured below the gap by 3% on average, while Abbe numbers were about a quarter too high, and absorption near the edge was often only half the measured."}, "notes": ["r²SCAN+rVV10 misplaces the f levels of La, so the transitions from or to them are unreliable.", "The onsets rest on HSE06's gap, which is too narrow in such halides, and leave out excitons, which lower a real edge and so take back part of that error. In our tests on five, that gap lay from 1.5 eV under the measured edge of absorption to 0.3 above it.", "Coordinates of k are in the reciprocal axes of the conventional cell.", "The remaining notes are on the crystal's structure and ground state.", "The gap of a halide in r²SCAN+rVV10 is typically 25 to 35% too narrow, by our tests."], "caution": "Some of these results are doubtful; see the notes after them.", "values": {"refractive_index_at_long_wavelengths": 1.77, "electronic_permittivity": 3.13, "refractive_index_at_589_nm": 1.81, "refractive_index_at_589_nm_by_polarisation": {"at 35° from a": 1.75, "along b": 1.82, "at 38° from c": 1.85}, "birefringence_at_long_wavelengths": 0.084, "birefringence_at_589_nm": 0.095, "abbe_number": 28, "onset_of_direct_absorption_at_1_per_μm_eV": 4.85, "onset_above_band_gap_eV": 0.09, "onset_of_direct_absorption_at_10_per_μm_eV": 5.09, "direct_absorption_at_589_nm_per_μm": 0, "efficiency_of_an_ideal_solar_cell_0.5_μm_thick_by_direct_absorption_percent": 0.0}, "structure": {"cell": {"a": 6.959, "b": 9.167, "c": 7.025, "beta": 93.25}, "sites": [["Rb", "1a", 0, 0, 0], ["Na", "1b", 0, 0.5, 0], ["La", "2l", 0.5, 0.2568, 0.5], ["Br", "2m", 0.2653, 0, 0.6169], ["Br", "2n", 0.2605, 0.5, 0.6445], ["Br", "4o", 0.265, 0.2779, 0.1513]], "relaxed_in": "r²SCAN+rVV10", "starting_structure": "a calculated one from the Alexandria database"}, "ground_state": {"method": "r²SCAN+rVV10", "program": "dft", "energy_above_hull_meV_per_atom": 111, "magnetic_order": "none"}, "notes_on_the_results": {"notes": ["Every transition is moved up by 0.75 eV, which makes the least direct gap 4.77 eV, as in HSE06. That is also its band gap, to within 0.02 eV.", "The transition across r²SCAN+rVV10's least direct gap, at the zone-boundary point k = (0, 0.5, 0), is forbidden or nearly so: its Kane energy 2|p|²/m is under 0.01 eV. The first transition at that point whose mean Kane energy is 1 eV or more lies 1.29 eV higher.", "Some polarisation reaches 1 per μm at 4.82 eV, and at 4.90 eV all of them do, a spread of 0.08 eV. The first polarisation lies at 16° from c and the last along a, 73° apart.", "Up to 12 eV, the mean ε₂, smoothed by 0.1 eV, has peaks of 4.5 at 6.1 eV and 4.7 at 8.7 eV.", "Spin–orbit coupling, which is left out, narrows the least direct gap by 0.12 eV, and may move the onsets by as much."]}, "run_times": {"this_property": ["HSE06 single point with band energies (12 atoms, 12 k-points, bands at 8 k-points): 20 s on 16 vCPUs (Intel Xeon).", "r²SCAN+rVV10 single point with independent-particle optics (12 atoms, 36 k-points, 18-point k-mesh for the optics, 148 bands, k·p interpolation between the k-points): 2.1 min on 4 vCPUs (Intel Xeon).", "r²SCAN+rVV10 single point with independent-particle optics (12 atoms, 36 k-points, 1 k-point for the optics, 59 empty bands): 57 s on 4 vCPUs (Intel Xeon).", "Together these used 18 vCPU-minutes."]}}